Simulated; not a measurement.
{"formula": "Ba5Bi2P", "space_group": "C2/c", "property": "Bader charges", "method": {"name": "r²SCAN+rVV10, with Bader's analysis of the density", "program": "our DFT code", "known_error": "In our tests on over 100 crystals, our DFT code's and VASP's mean charges of an element differed by 0.01 e in the median, and by about 0.3 e at most, in perchlorates, where our DFT code's match a calculation with all the electrons."}, "notes": ["Sites are numbered by element in the order of the structure's list, and are given only where an element's atoms differ by 0.05 e or more.", "A Bader charge is not an oxidation state: in a salt it's usually smaller, and in an alloy it also counts how the atoms share the space.", "Our own script averages the atoms' charges, and gives any maximum of the density on a bond between two like atoms of a non-metal or metalloid to those atoms.", "Electrons between the atoms, as in an electride, count as an atom's unless the density has a maximum there.", "The values leave out spin–orbit coupling."], "caution": "The crystal's structure or ground state is in some doubt; see the notes after the results.", "values": {"mean_charges_e": {"Ba": 1.15, "Bi": -1.91, "P": -1.93}, "charges_of_unlike_sites_e": {"Ba1": 0.91, "Ba2": 1.16, "Ba3": 1.26}, "mean_basin_volumes_Å3": {"Ba": 35.8, "Bi": 63.3, "P": 43.9}}, "structure": {"cell": {"a": 18.837, "b": 8.087, "c": 9.197, "beta": 93.84}, "sites": [["Ba", "4e", 0, 0.0796, 0.25], ["Ba", "8f", 0.0911, 0.3716, 0.9271], ["Ba", "8f", 0.2219, 0.0679, 0.307], ["Bi", "8f", 0.1026, 0.2121, 0.5676], ["P", "4c", 0.25, 0.25, 0]], "relaxed_in": "r²SCAN+rVV10", "starting_structure": "a calculated one from the Alexandria database"}, "ground_state": {"method": "r²SCAN+rVV10", "program": "our DFT code", "energy_above_hull_meV_per_atom": 58, "magnetic_order": "ferromagnetic", "kind_of_order_is_decided_in_this_method": false}, "notes_on_the_results": {"notes": ["The remaining notes are on the crystal's structure and ground state.", "The crystal lies 58 meV per atom above another structure of this formula, one built by analogy with a form of Ba₅Bi₂As, in space group Pnma.", "The magnetic order is undecided, since a rougher run with opposed spins, which are slight within the atomic spheres, ended near or below parallel spins and wasn't followed up. DFT often gives a metal weak moments that the real one lacks, so this one's may not be real.", "The ground state's bands, in r²SCAN+rVV10, touch or overlap only slightly, and that functional can close a real gap."]}, "run_times": {"this_property": ["Our DFT code, r²SCAN+rVV10 single point with Bader charges (16 atoms, 144 k-points, spin-polarised): 2.1 min on 16 vCPUs (AMD EPYC)."]}}